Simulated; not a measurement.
{"material": "amorphous C₅₁Si₃₁H₁₈ at 2.512 g/cm³", "nominal_atomic_percent": {"C": 51.0, "H": 18.0, "Si": 31.0}, "how_its_cells_were_made": "Learned potentials (NEPs) cooled 6 melts of about 111 atoms (starting temperature 3700 to 4000 K) at 8.4 to 35 K/ps, at the stated density. Of several coolings of each, the amorphous one of lowest energy was annealed by the learned potential PET-MAD. The amorphous ones were 6 from the NEP fitted to PBEsol. VASP, in r²SCAN+rVV10 without spin, then relaxed each glass's atoms at 0 K. Springs hindered gas molecules from forming while it was hot. The density is an input. So fast a quench leaves far more dangling bonds than a real film has, and the composition may really crystallise or unmix.", "cell": "Number 6 of 6. One cell's values scatter about the glass's.", "atoms_in_the_cell": {"C": 57, "H": 20, "Si": 34}, "structure": {"method": "A learned potential's quench, last relaxed in r²SCAN+rVV10 by our DFT code.", "cubic_cell_side_angstrom": 10.314, "positions_angstrom": {"C": [[4.59, 9.69, 5.06], [7.02, 7.1, 3.14], [2.32, 2.52, 8.31], [1.7, 4.95, 5.29], [6.1, 9.9, 2.3], [1.99, 7.92, 5.22], [10.05, 9.24, 6.42], [9.3, 3.57, 1.65], [9.22, 5.6, 3.94], [1.3, 2.33, 4.3], [9.49, 6.79, 4.86], [4.41, 6.92, 9.29], [7.08, 8.04, 0.21], [1.95, 7.64, 9.94], [1.14, 6.62, 7.73], [4.19, 5.25, 2.9], [7.05, 4.51, 3.34], [6.75, 4.98, 0.42], [8.44, 7.42, 8.26], [2.18, 0.59, 5.91], [7.89, 5.77, 2.99], [3.2, 8.35, 7.7], [1.44, 3.74, 8.93], [6.77, 2.36, 0.67], [2.67, 1.9, 5.15], [1.22, 8.97, 0.12], [4.04, 5.61, 8.55], [7.44, 8.02, 4.33], [7.87, 1.51, 3.67], [7.09, 6.21, 5.95], [1.76, 9.82, 3.02], [9.62, 1.14, 0.11], [1.65, 4.19, 0.15], [10.17, 9.14, 9.63], [5.63, 6.75, 5.67], [9.82, 9.87, 5.12], [5.1, 2.35, 3.14], [1.86, 3.11, 3.03], [6.03, 3.74, 0.65], [4.01, 7.89, 3.08], [9.64, 6.22, 0.11], [5.21, 2.72, 6.9], [9.21, 8.93, 2.15], [2.89, 4.73, 6.29], [8.13, 7.23, 5.48], [3.04, 0.27, 2.57], [9.35, 0.05, 9.69], [3.46, 7.45, 0.09], [9.11, 4.22, 4.71], [10.22, 2.38, 6.94], [7.19, 9.79, 6.38], [1.89, 7.85, 8.33], [4.37, 8.03, 8.26], [1.72, 6.4, 2.35], [0.56, 1.25, 0.91], [8.94, 4.8, 7.8], [5.81, 3.98, 6.39]], "H": [[5.06, 3.67, 0.15], [4.44, 4.73, 9.06], [9.31, 1.9, 6.55], [5.41, 2.44, 4.19], [5.3, 8.49, 7.94], [3.05, 2.13, 9.03], [5.62, 1.81, 6.45], [1.43, 1.11, 0.25], [2.73, 4.14, 0.38], [8.42, 0.02, 9.11], [6.68, 8.87, 9.93], [9.12, 4.78, 6.72], [10.08, 5.53, 3.27], [5.33, 2.61, 7.99], [4.85, 0.38, 5.4], [6.77, 0.14, 7.13], [3.89, 8.44, 0.35], [3.14, 0.37, 1.48], [6.24, 1.71, 10.28], [1.93, 9.73, 10.11]], "Si": [[9.82, 6.22, 8.5], [0.48, 9.77, 1.69], [8.44, 8.48, 6.86], [1.28, 1.19, 7.44], [0.7, 9.34, 7.98], [6.03, 8.64, 5.46], [9.84, 3.37, 8.49], [9.25, 8.46, 3.87], [5.48, 4.04, 2.55], [8.85, 7.86, 10.01], [7.3, 8.59, 1.95], [5.21, 6.64, 3.75], [0.91, 6.62, 5.81], [3.32, 1.94, 3.35], [8.1, 0.27, 4.89], [2.33, 4.91, 3.45], [0.8, 3.04, 1.49], [2.28, 5.18, 7.99], [8.51, 5.22, 1.21], [8.58, 2.61, 0.21], [1.01, 0.44, 4.47], [6.19, 6.53, 9.9], [7.42, 5.88, 7.82], [1.09, 6.1, 0.6], [4.62, 5.47, 6.64], [0.37, 3.52, 5.41], [3.04, 9.23, 6.0], [7.21, 4.47, 5.24], [6.5, 1.32, 2.4], [3.51, 6.65, 1.83], [3.3, 2.93, 6.6], [2.16, 7.99, 3.43], [4.55, 9.6, 3.15], [8.45, 3.17, 3.31]]}}, "density": {"method": "It's an input.", "g_per_cm3": 2.51}, "pressure": {"method": "The static pressure at that density, in r²SCAN+rVV10 by our DFT code.", "known_error": "It was within 1.5 GPa of VASP's in 19 films. It depends on the quench, and isn't a prediction of a deposited film's stress.", "gpa": 0.7}, "thermal_conductivity": {"method": "Calculated by the harmonic theory of Allen and Feldman, in r²SCAN+rVV10 without spin, by our plane-wave PAW DFT code. That relaxed the cell's atoms again at its volume, to 0.003 eV/Å, and found its force constants by perturbation theory, at 500 eV and the k-point (¼, ¼, ¼). They were interpolated to 4×4×4 wavevectors. The long-ranged forces of the Born charges are left out in this cell, where the filled and empty levels at that k-point, which may be a defect's, lie within 0.5 eV, and the levels there are smeared by 0.05 eV. A mode's diffusivity sums its couplings to the others by the heat flux, and we gave that sum's delta function a Gaussian's standard deviation of 2 meV, which is four spacings of the lower half of the modes. The modes have Bose–Einstein statistics, and the structure is frozen at every temperature. Anharmonicity, the long free paths of sound waves, any electrons' heat and a film's interfaces are left out.", "known_error": "It failed its check, and can read far too low. For 17 films of silicon nitride, silicon and carbon at room temperature, it gave a median 0.7 of the measured value, and 0.4 to 1.0 for eight in ten. It told them apart no better than one constant does. Hydrogenated silicon came out at a third of the measured value, and a bulk diamond-like carbon at under a tenth. Three carbon films read 0.8 to 1.5 at room temperature, and 0.4 to 0.9 at 100 K.", "cautions": ["Some of these results are doubtful; see the notes after them."], "at_300_k_w_per_m_k": 1.03, "along_x_y_and_z_at_300_k_w_per_m_k": [1.05, 1.12, 0.921], "by_temperature_w_per_m_k": {"100 K": 0.402, "150 K": 0.645, "200 K": 0.821, "250 K": 0.944, "300 K": 1.03, "400 K": 1.14, "500 K": 1.2, "600 K": 1.23}, "notes_on_the_results": {"cautions": ["In this cell, halving or doubling the Gaussian changes the value at 100 K by 18%."]}}, "run_times": ["r²SCAN+rVV10 relaxation, perturbation theory and Allen–Feldman sums in our DFT code (111 atoms): 486 s on 16 vCPUs (AMD EPYC)."]}